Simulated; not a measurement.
{"capacitor": "A film of wurtzite Al₀.₆₇Sc₀.₃₃N (0001), 8 cation planes thick, at the polar bulk's lattice, between Al-ended RhAl(001) electrodes", "model": "It's a periodic stack at 0 K, which starts as one domain with abrupt, coherent interfaces, though the search may move their outermost anions. One slab of the electrode joins the film's top to the next image's bottom, which shorts the capacitor. The cell's area is 82.9 Å², each plane has 9 of the film's cations, and the electrodes are strained onto it. The alloy is one ordered arrangement, with the same composition in every layer, and its rarer cations in zigzag chains of neighbours across the film, so its gap can differ from a random alloy's. Unless a change is named, the film starts stoichiometric, in whole bilayers. Polarisation is counted from the flat, layered form's, so it points to the metal-polar face.", "method": "Plane-wave PAW DFT in VASP 6.6.1 at 520 eV, with 3 irreducible k-points, Gaussian smearing of 0.15 eV and no spin. For each face the learned potential PET-MAD proposed structures, from a basin-hopping search of the registry and the outermost atoms' places, at one orientation of the electrode. Where it found several low ones, they were ranked by three DFT steps each, in a film of 6 cation planes whose middle was held as in the bulk. The whole stack's atoms and its third cell vector were then relaxed in r²SCAN+rVV10, with PET-MAD proposing the steps. Every other method is a single point on that structure. A barrier is the distance from the Fermi level to the film's band edge, extrapolated to its outermost cations along the straight line of the electrostatic potential at its middle's atoms, whose slope is the field. In a polar (001) fluorite that line is fitted with a tail from each face, which falls to 31% a plane, so its field is the one that the middle would have without the faces' distortions. r²SCAN+rVV10's edges are those of a crystal that repeats the film's middle, on a Γ-centred mesh and without spin–orbit coupling. Each other method's edges are those, moved by its difference from r²SCAN+rVV10 in the bulk. r²SCAN+rVV10, PBEsol, LDA and RPBE, whose gaps are too small, are each self-consistent in the whole stack, as is TASK, whose gap is wider. The values with HSE06's edges keep r²SCAN+rVV10's potential and Fermi level in the stack. The polarisation is the Berry phase of the crystal that repeats the middle, and the displacement field adds the electrons' response to the film's field, by PBEsol's optical permittivity. A layer's offset is null where it lacks a fifth or more of the bulk's anions. A contact is a pair within 1.2 times the sum of its covalent radii, and isn't a bond where anions lie between two metals.", "known_errors": "These ideal interfaces miss our marks against measured ones, which are rough, oxidised and full of defects. Our 52 barriers with HSE06's edges are a mean of 0.6 eV (28%) off, counting three that we couldn't calculate as wholly wrong, and their changes between electrodes 0.47 eV (94%), with 71% of signs right. In GaN the Fermi level always came out too near the valence band, by up to 1.2 eV. In our own tests, HSE06 in the whole stack differed from its edges alone by a mean of 0.15 eV, and by up to 0.7 (25%). An electrode twice as thick moved two stacks' barriers by up to 0.07 eV (3%), and Quantum ESPRESSO matched VASP's PBEsol barriers to a mean of 0.01 eV (under 1%). The barriers' changes on switching also miss our mark. Eight are a mean of 0.7 eV (130%) from measured ones, which is worse than guessing no change. SrRuO₃'s screening length on BaTiO₃ is 2.1 and 3.4 times two measured ones. An electrode twice as thick moved two stacks' changes by 0.05 eV (14 and 10%). Faces of nearly the same energy can have very different barriers, and the search can miss a lower one. Between HfO₂, Hf₀.₅Zr₀.₅O₂ and ZrO₂ on one electrode, beyond the usual shift between those films, 30% of the barriers differed by over 0.25 eV (14% of their mean), and the worst by 2.5 eV, which can reverse the change on switching. So such a difference may come from the face that was found, and not from the film or electrode.", "numerical_checks": "The relaxation took 10 DFT points, and left a largest force of 0.026 eV/Å. A single point with spin ended with moments of up to 0.12 µB, on Sc, and an energy 0.065 eV a cell lower. A finer k-mesh moves PBEsol's barriers by up to 0.013 eV (0.5% of its gap), and the voltage across the film from 1.006 to 1.003 V (by 0%). Spin moves r²SCAN+rVV10's barriers by up to 0.042 eV (1.3% of its gap), and the voltage across the film from 1.123 to 1.082 V (by 4%).", "doubts": ["The electrode is strained by up to 5.3%.", "Some of these results are doubtful; see the notes after them."], "the_film's_bulk": {"lattice": "stress-free", "atoms_in_its_cell": 12, "that_cell's_r²SCAN+rVV10_edges_A": [5.636, 5.657, 4.96], "angles_deg": [90.0, 90.0, 119.9], "gaps_eV": {"r²SCAN+rVV10": 3.28, "PBEsol": 2.8, "LDA": 2.75, "RPBE": 2.94, "TASK": 3.93, "HSE06": 4.2}, "the_polar_phase's_r²SCAN+rVV10_polarisation_across_the_film_uC_per_cm2": 106.3, "its_PBEsol_optical_permittivity": 5.7}, "the_electrodes": {"crystal": "CsCl-type RhAl", "face": "Al-ended RhAl(001)", "r²SCAN+rVV10_bulk_a_b_c_A": [2.975, 2.975, 2.975], "principal_strains_to_fit_the_film_percent": [-1.1, -5.3], "atomic_planes": 7, "atoms_in_its_first_plane": {"Al": 10}}, "on_switching": {"about": "The downward state is the upward one inverted. Each polarity has its own lowest interfaces, so these include any change in their bonding or registry, which a real electrode may not follow. The effective screening length is ε₀ times the barrier's change over the displacement field's, and is negative where that bonding outweighs the imperfect screening.", "either_electrode": {"electron_barrier_with_the_polarisation_pointing_away_less_towards_it_eV": {"r²SCAN+rVV10": -1.12, "PBEsol": -1.01, "LDA": -0.99, "RPBE": -1.03, "TASK": -1.27, "the_methods_agree_in_sign": "yes", "PBEsol_on_a_finer_k-mesh": -1.0, "r²SCAN+rVV10_with_spin": -1.08}, "r²SCAN+rVV10_effective_screening_length_A": -0.043}}, "polarised_upwards": {"outcome": "It stays polar, with 106% of the bulk's polarisation across its middle.", "between_the_outermost_cation_planes_A": 17.52, "barriers_at_the_bottom_and_top_eV": {"HSE06's edges on r²SCAN+rVV10's line-up": {"for_electrons": [0.76, 1.88], "for_holes": [3.59, 2.47]}, "r²SCAN+rVV10": {"for_electrons": [0.42, 1.54], "for_holes": [3.02, 1.9]}, "PBEsol": {"for_electrons": [0.24, 1.24], "for_holes": [2.71, 1.7]}, "LDA": {"for_electrons": [0.19, 1.18], "for_holes": [2.71, 1.72]}, "RPBE": {"for_electrons": [0.35, 1.37], "for_holes": [2.75, 1.72]}, "TASK": {"for_electrons": [0.67, 1.95], "for_holes": [3.4, 2.13]}, "PBEsol_on_a_finer_k-mesh": {"for_electrons": [0.25, 1.25], "for_holes": [2.7, 1.7]}, "r²SCAN+rVV10_with_spin": {"for_electrons": [0.46, 1.54], "for_holes": [2.98, 1.9]}}, "upward_field_in_the_film_MV_per_cm": {"r²SCAN+rVV10": 6.4, "PBEsol": 5.7, "LDA": 5.6, "RPBE": 5.9, "TASK": 7.3}, "r²SCAN+rVV10_in_the_middle": {"upward_polarisation_of_its_structure_at_no_field_uC_per_cm2": 112.8, "upward_displacement_field_uC_per_cm2": 116.0, "strain_across_the_film_percent": 0.8}, "r²SCAN+rVV10_cation_planes_from_the_bottom": {"height_A": [0.0, 2.51, 5.01, 7.5, 10.01, 12.51, 14.99, 17.52], "cations'_offset_above_their_layer's_anions_A": [0.56, 0.54, 0.54, 0.54, 0.54, 0.54, 0.53, 0.57], "that_offset_in_the_bulk_A": [0.5, 0.5, 0.5, 0.5, 0.5, 0.5, 0.5, 0.5], "states_at_the_Fermi_level_per_eV_and_cation": [0.048, 0.003, 0.00085, 0.00012, 0.00012, 0.00054, 0.0046, 0.044], "cations'_mean_Bader_charge_e": [2.2, 2.22, 2.22, 2.22, 2.22, 2.22, 2.22, 2.01]}, "r²SCAN+rVV10_interfaces": {"bottom": {"outermost_cations_to_the_electrode's_first_plane_A": 2.48, "that_plane's_buckling_A": 0.47, "outermost_non-metals'_heights_beyond_those_cations_A": {"N": [0.43, 0.43, 0.51, 0.57, 0.57, 0.6, 0.61, 0.66, 0.66]}, "contacts_from_the_film_to_the_electrode": [{"pair": "N–Al", "per_nm2": 10.9, "shortest_and_mean_A": [1.88, 1.95]}, {"pair": "Sc–Al", "per_nm2": 9.6, "shortest_and_mean_A": [2.82, 3.05]}, {"pair": "Al–Al", "per_nm2": 4.8, "shortest_and_mean_A": [2.83, 2.84]}], "Bader_charge_of_the_electrode's_nearer_half_e_per_nm2": 6.83, "outermost_non-metals'_mean_Bader_charges_e": {"N": -2.28}, "search": "Of 192 structures relaxed on PET-MAD, no other was distinct and low enough to try in DFT."}, "top": {"outermost_cations_to_the_electrode's_first_plane_A": 2.75, "that_plane's_buckling_A": 0.16, "outermost_non-metals'_heights_beyond_those_cations_A": {"N": [-0.63, -0.62, -0.6, -0.6, -0.57, -0.57, -0.54, -0.51, -0.49]}, "contacts_from_the_film_to_the_electrode": [{"pair": "Al–Al", "per_nm2": 4.8, "shortest_and_mean_A": [2.74, 2.78]}, {"pair": "Sc–Al", "per_nm2": 4.8, "shortest_and_mean_A": [2.98, 3.08]}], "Bader_charge_of_the_electrode's_nearer_half_e_per_nm2": -3.52, "outermost_non-metals'_mean_Bader_charges_e": {"N": -2.23}, "search": "PET-MAD relaxed 192 structures, and DFT tried 4. In J/m² over the chosen one they had 0.00, 0.00, 0.20, 0.07 in r²SCAN+rVV10, roughly, and -0.02, 0.00, 0.04, 0.04 on PET-MAD."}}, "r²SCAN+rVV10_structure": {"formula": "Sc24N72Al88Rh30", "cell_A": [[5.636, 0.0, 0.0], [-2.818, 14.715, 0.0], [-0.264, 5.455, 32.092]], "only_these_atoms_are_printed": "those from 0.7 Å inside the outermost cations' planes to 3.7 Å outside", "atoms_x_y_z_A": "Al -0.98 9.78 -2.82; Al -1.06 7.09 -2.49; Al 1.77 6.78 -2.48; Al -1.05 12.46 -2.48; Al 1.77 12.77 -2.48; Al 1.83 9.78 -2.48; Al 1.86 3.68 -2.44; Al 4.68 1.17 -2.44; Al 4.71 4.15 -2.36; Al 1.89 0.69 -2.35; N -1.07 7.78 -0.66; N -1.06 11.77 -0.66; N 1.76 6.68 -0.61; N 1.76 12.87 -0.60; N 1.93 3.22 -0.57; N 4.75 1.62 -0.57; N 2.04 9.78 -0.51; N 2.09 0.15 -0.43; N -0.73 4.69 -0.43; Sc -0.08 9.77 -0.16; Al 2.82 8.09 -0.02; Sc -2.77 14.57 -0.01; Sc 2.87 4.98 -0.01; Al 2.83 11.46 -0.01; Al 0.03 6.43 0.04; Al 0.03 13.12 0.04; Al 0.16 3.10 0.07; Al 2.98 1.74 0.07; N 0.14 12.91 16.90; N 2.95 11.53 16.90; N 2.93 1.73 16.92; N 2.93 7.99 16.92; N 0.11 3.07 16.95; N 0.11 6.65 16.96; N 2.72 4.86 16.98; N 2.72 14.65 17.01; N -0.10 9.78 17.03; Sc 1.96 9.76 17.46; Sc -0.86 14.67 17.47; Sc -0.89 4.85 17.52; Al -0.90 11.46 17.53; Al 1.92 12.99 17.53; Al 1.93 3.21 17.54; Al 1.93 6.51 17.54; Al 4.71 1.58 17.55; Al -0.93 8.13 17.56; Al -1.26 12.26 20.22; Al 1.56 12.31 20.23; Al -1.31 9.28 20.24; Al 4.34 0.57 20.25; Al 1.58 3.41 20.26; Al 1.59 6.46 20.26; Al 4.32 3.39 20.27; Al 4.32 6.49 20.27; Al 1.57 0.55 20.36; Al 1.58 9.31 20.38"}}, "notes_on_the_results": {"doubts": ["In this stack, in PBEsol and LDA a band edge at a face is within 0.3 eV of the Fermi level or past it, which may pin those methods there."]}, "run_times": ["r²SCAN+rVV10 relaxation of the film's bulk crystal in VASP (12 atoms): 1,844 s on 32 vCPUs (AMD EPYC).", "r²SCAN+rVV10, PBEsol, LDA, RPBE, TASK band edges of the film's bulk crystal in VASP (12 atoms): 82 s on 32 vCPUs (Intel Xeon).", "HSE06 band edges of the film's bulk crystal in VASP (12 atoms): 927 s on 32 vCPUs (AMD EPYC).", "r²SCAN+rVV10 Berry phases and PBEsol optical permittivity of the film's bulk crystal in VASP (12 atoms): 672 s on 32 vCPUs (AMD EPYC).", "r²SCAN+rVV10 relaxation of an electrode's bulk crystal in VASP (2 atoms): 98 s on 16 vCPUs (AMD EPYC).", "search for an interface's structure with the learned potential PET-MAD, 2 runs (142 atoms): 566 to 990 s each on 32 vCPUs (AMD EPYC).", "first relaxation of a capacitor with the learned potential PET-MAD, 5 runs (178 to 214 atoms): 18 to 27 s each on 8 vCPUs (AMD EPYC, Intel Xeon).", "r²SCAN+rVV10 relaxation of a capacitor in VASP, with steps from PET-MAD, 6 runs (178 to 214 atoms): 2,029 to 7,825 s each on 32 vCPUs (AMD EPYC, Intel Xeon).", "r²SCAN+rVV10 single point of a capacitor in VASP, with Bader charges by critic2 (214 atoms): 1,666 s on 32 vCPUs (AMD EPYC).", "PBEsol, LDA, RPBE single points of a capacitor in VASP (214 atoms): 2,101 s on 32 vCPUs (AMD EPYC).", "PBEsol single point of a capacitor in VASP (214 atoms): 1,397 s on 32 vCPUs (AMD EPYC).", "r²SCAN+rVV10 single point of a capacitor with spin in VASP (214 atoms): 6,765 s on 32 vCPUs (AMD EPYC).", "TASK single point of a capacitor in VASP (214 atoms): 3,331 s on 32 vCPUs (Intel Xeon).", "r²SCAN+rVV10 band edges and Berry phase of a crystal that repeats the film's middle in VASP (12 atoms): 65 s on 32 vCPUs (AMD EPYC)."]}